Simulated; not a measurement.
{"fragment": "SiH3Cl", "formula": "SiH3Cl", "covered_by": "CH3O*, 12 in the cell, or 7.9 a nm²", "face": "TaSi₂(10-12)", "about": "Part of a network of reactions for the thermal atomic layer deposition of TaSi2 on itself. The slab was cut from the crystal at rev-vdW-DF2's lattice (a = 4.800, c = 6.586 Å), and is 7.6 Å thick, with its lowest 52% of atoms held and Si outermost. In rev-vdW-DF2 it had the lowest surface energy of 24 endings of 6 low-index faces that aren't polar, each in its smallest cell, at chemical potentials midway between those of the film's equilibria with its two neighbouring solids. In rev-vdW-DF2's tests of this slab with Cl, CO and an adatom, a finer k-mesh than the energies' moved an energy of adsorption by up to 0.009 eV (0.6%), a wider cell (where the site was the same) by 0.01 eV (0.7%), and more held layers by 0.06 eV (3.8%), where the percentages are of those energies' mean size.", "method": "Plane-wave PAW DFT in our DFT code. rev-vdW-DF2 made the structures and vibrations, from starts that learned potentials proposed, and r²SCAN+rVV10, optB88-vdW and RPBE are single points on those structures. optB88-vdW is close kin to rev-vdW-DF2, so their agreement shows little. RPBE has no dispersion, so it binds large fragments too weakly, to the slab and to each other. A star marks what is adsorbed. Energies are electronic, with no zero-point energy unless they say so. PET-MAD ran with D3 dispersion. The slab is Ta27Si60, with its lowest 45 atoms held, in a cell of 1.53 nm² by 27.5 Å, with a dipole correction. Its k-mesh is 2×2 shifted for structures and 3×3 shifted for energies, which are extrapolated from a Gaussian smearing of 0.2 eV. Each energy had a search for lower electronic states. rev-vdW-DF2's also tested for a magnet, and the other methods have spin only where it found one. In a bond or a structure the slab's atoms are marked (s) and the layer's (l), and z is from the slab's highest atom under the layer alone. Atoms count as bonded within 1.22 times the sum of their covalent radii plus 0.1 Å, and hollows of different stacking aren't told apart. Wavenumbers are with the slab held still, so by the reduced mass the stretch of a bond to one of its atoms is too low, by up to about half where that atom is much the lighter. The layer is held still too, so the stretch of a heavy atom's bond to one of its light atoms can be several times too low. The layer's copies are spectators, and whatever the equation names is added to them. Every structure has that same count, which stay whole on the slab but are arranged anew, and its energy is taken against the layer alone, as its own search arranged it, which needn't be the lowest way. What is added can squeeze the spectators into the rest of a small cell, which can cost more than on a wide face at this coverage. Only a metal atom that is added, bare or in a complex, may bond to spectators, and not if one of its ligands is their like. Any other bond to one counts as another species, and so as another step. Whether such a layer would form, or last at a process's temperature, isn't tested here.", "the_layer_alone_in_rev-vdW-DF2": {"copies_by_their_bonds": {"O to 1 Si and 1 Ta": 7, "O to 1 Si": 5}, "it_rebuilds_the_face": "It moves atoms of the slab by up to about 1.5 Å."}, "known_errors": ["Against 9 binding energies of H, O and small molecules on Ru, Rh and Ir, derived from measurements, the mean absolute error was 0.33 eV (29% of the mean size) in rev-vdW-DF2, 0.49 (43%) in r²SCAN+rVV10, 0.33 (29%) in optB88-vdW and 0.29 (25%) in RPBE. In rev-vdW-DF2, all of them were too strong. RPBE's error is mostly that of NH₃ and two alkanes, which it binds too weakly or not at all. In rev-vdW-DF2, 7 differences between them of over 0.2 eV (0.61 on average) were 25% off, and 100% had the right sign. So rev-vdW-DF2 missed our pass mark (0.2 eV and 25%, with differences under 50% off and 85% right in sign). Trends between faces are barely tested. No measured case had a halogen, a precursor or a large ligand, or was on Mo or a compound.", "That check is of clean faces. Among spectators only two values were checked, water's binding among O on Ru and CO's barrier to burning among O on Rh (with 0.44 of a layer, against the measured 0.5), and the mean absolute error was 0.18 eV (20% of the mean size) in rev-vdW-DF2, 0.33 (37%) in r²SCAN+rVV10, 0.18 (21%) in optB88-vdW and 0.27 (30%) in RPBE. These are too few for a pass.", "A lower arrangement may exist. A fragment that is no step's reactant has seldom had such a start.", "Of 161 random states and tops on covered faces, a search twice as long from another seed found one lower by over 0.1 eV for 29 (18%), by 1.12 eV at most, and only a higher one for 25. It found one for 1 of the 2 that had none.", "In 14 random cases with no spin in the narrower cells, VASP's r²SCAN+rVV10 gave the saddles' heights over their two ends within 0.008 eV of this program's on average (1.0% of their mean size), and 0.04 eV at worst."], "search": "The learned potential PET-MAD relaxed 112 starts, and then 64 changes to the lowest. The starts brought the free molecule down onto the layer or into a hole in it, or took its poses from the clean face, so a lower form may lie behind a barrier. Some were set aside, as it broke up (35 starts); one of the slab's atoms left its site (5 starts); it bonded to a spectator (1 start); two spectators came within bonding distance (1 start). Another learned potential relaxed the lowest again. DFT relaxed 7 of the proposed structures.", "reaction": "SiH3Cl(g) → SiH3Cl*", "its_energy_eV": {"covered": {"rev-vdW-DF2": -0.38, "r²SCAN+rVV10": -0.8, "optB88-vdW": -0.31, "RPBE": 0.94, "range": "1.74 eV, 286% of their mean size (0.49 eV without RPBE)", "signs": "differ, but only by RPBE's"}, "clean": {"rev-vdW-DF2": -0.96, "r²SCAN+rVV10": -1.03, "optB88-vdW": -0.81, "RPBE": -0.19}}, "rise_from_the_clean_face_eV": {"rev-vdW-DF2": 0.58, "r²SCAN+rVV10": 0.23, "optB88-vdW": 0.49, "RPBE": 1.13, "range": "0.90 eV, 148% of their mean size (0.35 eV without RPBE)", "signs": "agree"}, "in_rev-vdW-DF2": {"bonded": "Si to 1 Si and 1 Ta; H to 1 Ta; Cl to 1 Ta", "bonded_on_the_clean_face": "Si to 1 Si and 2 Ta; H to 1 Ta (×2)", "bonds_to_the_slab_Å": {"Si1–Ta(s)": [2.52], "Si1–Si(s)": [2.87], "H2–Ta(s)": [1.85], "Cl5–Ta(s)": [2.65]}, "own_bonds_Å": {"Si1–H2": 1.82, "Si1–H3": 1.51, "Si1–H4": 1.5, "Si1–Cl5": 2.34}, "bader_charge_e": -0.72, "bader_charges_e": {"Si1": 1.7, "H2": -0.43, "H3": -0.65, "H4": -0.64, "Cl5": -0.7}, "work_function_eV": {"the_layer_alone": 3.07, "with_it": 3.14}, "wavenumbers_cm-1": "132 143 184 202 263 320 478 623 647 765 835 973 1568 2051 2132", "to_the_nearest_spectators_Å": ["H3–H(l) 2.09", "Cl5–H(l) 2.64", "Cl5–C(l) 3.00"], "structure_Å": "Si1 0.00 0.00 0.51; H2 -0.49 1.43 -0.49; H3 -1.23 -0.37 1.31; H4 0.77 0.75 1.56; Cl5 1.18 -1.98 0.94; Ta(s) 0.06 0.45 -1.97; Si(s) 2.37 -0.16 -1.08; Ta(s) 1.53 -2.55 -1.63; H(l) -3.17 -1.11 1.62; H(l) 3.14 -3.32 2.09; C(l) -1.11 -3.47 2.17"}, "doubts": ["Some of these results are doubtful; see the notes after them."], "notes_on_the_results": {"doubts": ["SiH3Cl*, with the layer, moves an atom of the slab by about 1.55 Å, so it doesn't simply lie on the face as that was cut.", "In rev-vdW-DF2 1 of 7 starts of SiH3Cl* didn't stay as they were. The lowest of those became SiH2Cl* + H*, 0.08 eV above the given state, which may be short-lived.", "On PET-MAD 35 of 112 starts of SiH3Cl* broke up, so it may split where it reaches the slab, as most of those starts put it in a ready hole in the layer. Its state is only the lowest that stayed whole.", "On PET-MAD 7 of 40 starts of SiH3Cl* on the clean face broke up, so it may split as it lands. Its state is only the lowest that stayed whole."]}, "run_times": ["a search for a fragment's layers with the learned potential PET-MAD (197 atoms): 11,168 s on 16 vCPUs (AMD EPYC).", "anneals by molecular dynamics, and relaxations with a learned potential, and not DFT (147 atoms): 72 s on one shared H100.", "relaxations with a learned potential, and not DFT, 2 runs (147 to 152 atoms): 2 to 4 s each on one shared H100.", "rev-vdW-DF2 relaxation of a slab in our DFT code, 12 runs (147 to 152 atoms): 222 to 1,519 s each on 16 vCPUs (AMD EPYC, Intel Xeon).", "rev-vdW-DF2 single point on a slab in our DFT code, with a search for lower electronic states, 6 runs (147 to 152 atoms): 39 to 2,091 s each on 16 vCPUs (AMD EPYC, Intel Xeon).", "a search for a fragment's poses with the learned potential PET-MAD (92 atoms): 499 s on 16 vCPUs (AMD EPYC).", "a search for a fragment's poses among spectators with the learned potential PET-MAD (152 atoms): 2,460 s on 16 vCPUs (AMD EPYC).", "r²SCAN+rVV10 single point on a slab in our DFT code, with a search for lower electronic states, 3 runs (147 to 152 atoms): 220 to 351 s each on 16 vCPUs (AMD EPYC, Intel Xeon).", "optB88-vdW single point on a slab in our DFT code, with a search for lower electronic states, 3 runs (147 to 152 atoms): 89 to 195 s each on 16 vCPUs (AMD EPYC, Intel Xeon).", "RPBE single point on a slab in our DFT code, with a search for lower electronic states, 3 runs (147 to 152 atoms): 68 to 294 s each on 16 vCPUs (AMD EPYC, Intel Xeon).", "rev-vdW-DF2 force constants of an adsorbate by finite differences in our DFT code (152 atoms): 2,348 s on 16 vCPUs (Intel Xeon).", "rev-vdW-DF2 relaxation with a molecule's height held in our DFT code, with the learned potential PET-MAD choosing the steps, 2 runs (152 atoms): 276 to 285 s each on 16 vCPUs (AMD EPYC)."]}